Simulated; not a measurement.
{"formula": "CrMnIrSi", "space_group": "F-43m", "property": "magnetic ground state among collinear orders", "method": {"name": "r²SCAN", "program": "dft", "known_error": "On metals of V to Ni other than oxides and halides in our tests, it told rightly whether a magnet has a net moment or is an antiferromagnet in 82 of 96, made strong magnets' net moments 14% too large on average, and gave moments to 13 of 22 that have no magnetic order. Its competing phases and elements may have used any of our builds. Put on one zero, their energies agreed within 0.13 meV per atom in nine of ten, but about one magnetic run in fifty ended in another state."}, "notes": ["The moments are spins alone, and a site's is that within a sphere whose radius is about 0.4 of its atom's shortest bond.", "The values with spin–orbit coupling rest on a further run, with no atom moved and the spins started along c. All the others leave it out.", "The polarisation is averaged over about 0.1 eV.", "r²SCAN puts the magnetic metals Cr, Fe and Co too low in energy beside many of their compounds, so one that has been made can seem unstable, most of all where that element is among its competing phases.", "r²SCAN can give a metal moments that are too large, or that the real one lacks, and can choose the wrong order."], "caution": "Some of these results are doubtful; see the notes after them.", "structure": {"cell": {"a": 5.889}, "sites": [["Cr", "4a", 0, 0, 0], ["Mn", "4c", 0.25, 0.25, 0.25], ["Ir", "4b", 0.5, 0.5, 0.5], ["Si", "4d", 0.75, 0.75, 0.75]], "relaxed_in": "r²SCAN", "starting_structure": "a calculated one from the Open Quantum Materials Database"}, "values": {"magnetic_order": "ferrimagnetic", "kind_of_order_is_decided_in_this_method": true, "net_moment_μB_per_formula_unit": 2.0, "magnetisation_T": 0.46, "site_moments_μB": {"Cr": -1.81, "Mn": 3.49, "Ir": 0.27, "Si": 0.05}, "spin_polarisation_at_fermi_level_percent": 100, "whole_band_gap_of_the_insulating_spin_eV": 0.99, "with_spin_orbit": {"sizes_of_spin_moments_μB": {"Cr": 1.81, "Mn": 3.48, "Ir": 0.26}, "net_spin_moment_μB_per_formula_unit": 1.98}, "without_it_on_the_same_k_points": {"sizes_of_spin_moments_μB": {"Cr": 1.81, "Mn": 3.49, "Ir": 0.27}, "net_spin_moment_μB_per_formula_unit": 2.0}, "list_of_orders": [{"order": "the ground state's order (spins opposed in all of the Cr–Mn pairs at 2.55 Å)", "energy_meV_per_magnetic_atom": -462}, {"order": "spins opposed in 3/4 of the Cr–Mn pairs at 2.55 Å (2.2 μB on Cr)", "energy_meV_per_magnetic_atom": -316}, {"order": "spins opposed in half of the Cr–Mn pairs at 2.55 Å (0.6 μB on Cr)", "energy_meV_per_magnetic_atom": -228}, {"order": "spins opposed in 1/4 of the Cr–Mn pairs at 2.55 Å (2.5 μB on Cr)", "energy_meV_per_magnetic_atom": -65}, {"order": "parallel spins (3.2 μB on Cr)", "energy_meV_per_magnetic_atom": 0}]}, "ground_state": {"method": "r²SCAN", "program": "dft", "energy_above_hull_meV_per_atom": 71}, "notes_on_the_results": {"notes": ["By their coarse meshes of k-points, the list's energies can be several meV off.", "Spins are opposed in all of the Cr–Mn pairs at 2.55 Å.", "This is the lowest state found from 14 collinear starts. The list's distances and energies, per Cr or Mn atom, are from rougher runs with fewer k-points, on one structure close to the final one. With the two compared states relaxed and with the full k-points, this state lies 361 meV per Cr or Mn atom below parallel spins.", "It is a half-metal, with its gap in the minority spin."]}}